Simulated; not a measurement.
{"film": "amorphous In–Ga–Zn oxide (In:Ga:Zn = 3:2:1)", "defect": "one added H", "method": "Plane-wave PAW DFT in VASP 6.6.1, with the potentials In_d, Ga_d_GW, Zn, O and H, at 450 eV, in a periodic amorphous cell of about 72 metal atoms, made self-consistent at the one k-point (¼, ¼, ¼). Each run begins with a rough one in PBEsol, which in a charged cell gives a BRMIX warning, as it starts from neutral atoms. Every run is a single point at a structure that r²SCAN relaxed in our DFT code, in a cell that a learned potential had quenched. A defect's structure is a minimum from a search about one site. It needn't be the lowest there, nor its charge the stable one. The cell has one defect for about 100 O, and a uniform background cancels any charge. Its O are matched to the perfect film's by the least movement, which also names any vacant site, and a distance from the defect is from the nearest of that site and its H. r²SCAN and LAK are meta-GGAs, and HSE06 is a screened hybrid. A shift is a core electron's binding energy, as XPS sees it, less its element's mean in the perfect cell. An initial-state shift has no hole, and is that of the depth of r²SCAN's 1s level, for the metals too. A shift with the hole comes from the cost in total energy of taking an electron from one atom's O 1s, In 3d, Ga 2p or Zn 2p shell and out of the cell, while the valence electrons relax, without spin, and the atoms and the other core electrons are held. That cost less the 1s level's depth is set against its mean over eight O, or two atoms of that metal, drawn at random from the perfect cell, and the difference is added to the initial-state shift. A defect's cell is aligned with the perfect one on the levels of the half of the atoms that lie furthest from the defect. The atoms described are any hydroxyl's O, the nearest metal to any H on metal and, where electrons are trapped, the nearby metal or pair of metals whose spheres gain most s electrons in r²SCAN. Beside an H, those must also match the metals that hold the electrons in our DFT code. If that leaves no O or no metal, the most changed one is added, which is that within 4 Å whose 1s level the defect moves most, up or down. In, Ga and Zn count as bonded to O within 2.65, 2.35 and 2.5 Å, and to H within 2.45, 2.2 and 2.25, and H to O within 1.3.", "film's_making": "The film is modelled by 8 cubic, periodic and stoichiometric cells of 174 atoms, with no surface and no hydrogen of their own. A learned potential cooled each from a melt, at 10 K/ps from 1,900 to 700 K, at no pressure. r²SCAN relaxed the cells to zero pressure, though a cube keeps a shear stress of about 1 GPa, and aged them: it put a vacancy (neutral, and +2) or a proton at each O, or a hydride beside each metal atom, relaxed, undid that and relaxed again, and kept any form that was over 0.04 eV lower with no O–O or metal–metal bond. A wider search can still find lower ones. A sputtered or ALD film isn't made so, and its structure may differ.", "known_errors": "An initial-state shift can have the wrong sign beside a defect: in our first 450 or so defects, r²SCAN's hole added 0.4 to 1.0 eV at a hydroxyl, and took 0.3 to 1.0 eV from a metal with trapped electrons, 0.2 ± 0.1 from a hydride's metal and 0.1 ± 0.2 from an O beside a vacancy. Beside a charged defect that was alone, with no free carriers, the shifts would be roughly 0.2 eV higher for each positive charge and lower for each negative one, which can be 100% of them, and that isn't added. The few drawn atoms leave the zero of the shifts with a hole unsure by about 0.04 eV, or 8% of a shift of 0.5 eV. In five defects' cells, a cutoff of 600 eV or four k-points moved r²SCAN's shifts by at most 0.01 eV, or 2% of their mean size. Between gases, such shifts were within about 5% of those of PySCF with all electrons, though each metal had only two or three gases. No larger cell was tried, and no second code has repeated a film.", "lab_check": "Against hydroxyls' measured O 1s shifts in eight crystalline hydroxides and oxyhydroxides, r²SCAN's were 14% (0.16 eV) off on average, mostly too small, which passes our bar of 25%. LAK's and HSE06's were 12% off. In amorphous InGaZnO₄, ZnGa₂O₄ and ZnAl₂O₄, seven separations of O 1s from a metal's line, less the same in that metal's own oxide, were 92% (0.23 eV) off in r²SCAN, which misses that bar, though the sources themselves scatter by 0.1 to 0.3 eV. The shifts of metal–metal bonds in GaSe and InSe had the right sign and were 33% too small, but are too few for a test. No shift at a vacancy or a hydride was checked.", "series": "XPS shifts: added H atoms in amorphous In–Ga–Zn oxide (In:Ga:Zn = 3:2:1)", "cell": {"name": "cell 7, site 78", "atoms_with_no_defect": "In36 Ga24 Zn12 O102", "side_Å": 13.07, "film's_density_g/cm³": 6.15}, "charge": "−1", "hydrogen_is": "a hydroxyl", "atoms_within_4_Å_of_the_defect_or_described_below,_by_their_numbers_in_this_cell,_xyz_in_Å": "H 174: 0.00 0.00 0.00; O 112: 0.93 0.32 0.03; O 131: -1.75 0.82 -0.71; O 144: -1.12 -1.74 0.77; Ga 58: 0.61 2.23 0.32; O 143: 0.65 -1.81 -1.57; Ga 59: 1.82 -0.22 -1.79; Zn 65: 1.91 -0.61 1.60; Ga 57: 0.25 -2.69 0.04; O 83: -0.73 2.13 1.62; In 29: -2.49 -1.15 -0.86; In 18: -1.08 1.65 -2.52; O 157: 1.70 -2.47 1.12; O 78: 0.27 2.94 -1.30; O 87: 0.78 0.83 -3.04; O 113: -1.61 -0.95 -2.84; In 28: -2.72 1.94 0.68; O 168: 1.29 -0.01 3.31; O 105: 2.21 2.64 1.11; O 129: 3.05 1.16 -1.65; In 9: -0.12 1.51 3.52; Ga 45: -0.29 -2.17 -3.17; O 146: 3.68 -0.10 1.14; Ga 54: -2.45 -2.37 1.92; In 20: 3.37 -2.35 -2.70", "about_this_form": ["In r²SCAN this form's highest filled level lies over the conduction edge or within 0.3 eV of it, so in a larger cell the band may take its electrons.", "Its H is bonded as at charge +1, and metals nearby trap the two further electrons. Except in Ga-rich films with no In, such forms nearly always lie over their site's form at +1 in HSE06, even with the Fermi level at the conduction edge."], "atoms": [{"line": "O 1s of atom 112", "is": "a hydroxyl's O", "neighbours_(and_how_many_O_each_metal_has)": "Ga at 1.96 Å (4 O), Zn at 2.07 Å (4 O), Ga at 2.09 Å (4 O); H at 0.980 Å", "from_the_defect_Å": 0.98, "in_the_perfect_film": "Ga at 1.81 Å (4 O), Ga at 1.85 Å (4 O), Zn at 1.96 Å (4 O)", "moved_from_there_Å": 0.18, "initial-state_shift_in_r²SCAN_eV": 1.64, "of_which_the_change_from_the_perfect_film_eV": 1.5, "shift_with_the_hole_eV": {"r²SCAN": 2.4, "LAK": 2.5, "HSE06": 2.4}}, {"line": "In 3d of atom 20", "is": "a metal with a share of the trapped electrons", "neighbours": "O at 2.08, 2.28, 2.34 and 2.40 Å; nearest metal Ga at 2.79 Å", "from_the_defect_Å": 4.92, "in_the_perfect_film": "O at 2.04, 2.10, 2.21, 2.21 and 2.27 Å; nearest metal Ga at 3.01 Å", "moved_from_there_Å": 0.22, "s_electrons_gained_in_r²SCAN": 0.19, "initial-state_shift_in_r²SCAN_eV": 0.28, "of_which_the_change_from_the_perfect_film_eV": -0.2, "shift_with_the_hole_eV": {"r²SCAN": -0.41, "LAK": -0.42, "HSE06": -0.5}}], "other_atoms_within_4_Å": {"columns": "the atom (and its neighbours), its distance from the defect in Å, its initial-state shift in r²SCAN, and the change in that from the perfect film, in eV", "rows": ["O 131 (In3) 2.06 0.07 0.25", "O 144 (InGa2) 2.20 0.39 0.13", "Ga 58 (4 O) 2.33 0.33 0.42", "O 143 (Ga3) 2.48 0.36 -0.25", "Ga 59 (4 O) 2.56 0.48 0.23", "Zn 65 (4 O) 2.57 0.42 0.41", "Ga 57 (4 O) 2.70 0.27 0.05", "O 83 (In2Ga) 2.77 0.45 0.10", "In 29 (6 O) 2.87 -0.30 0.07", "In 18 (5 O) 3.20 0.13 -0.01", "O 157 (Ga2Zn) 3.20 0.56 0.10", "O 78 (InGaZn) 3.23 -0.24 0.03", "O 87 (In2GaZn) 3.25 0.12 -0.56", "O 113 (In2Ga) 3.40 -0.33 -0.15", "In 28 (5 O) 3.41 0.33 0.17", "O 168 (InGaZn) 3.55 0.59 0.11", "O 105 (Ga2Zn) 3.62 0.30 0.17", "O 129 (InGaZn, was In2Ga) 3.66 -0.64 -0.72", "In 9 (4 O) 3.83 0.23 0.09", "Ga 45 (4 O) 3.85 -0.04 -0.11", "O 146 (InGaZn) 3.86 -0.06 0.14", "Ga 54 (4 O) 3.92 0.34 0.08"]}, "initial-state_shifts_in_r²SCAN_of_the_cell's_101_O_other_than_a_hydroxyl's": {"mean_change_from_the_perfect_film_of_the_12_within_4_Å_eV": -0.05, "greatest_eV": {"here": 0.71, "at_the_same_sites_in_the_perfect_film": 0.69}, "number_over_+0.8_eV": {"here": 0, "at_the_same_sites_in_the_perfect_film": 0}}, "rough_addition_to_the_shifts_beside_the_defect_if_it_were_alone,_with_no_background_or_free_carriers,_as_a_point_charge_in_the_film's_calculated_static_permittivity_eV": -0.19, "mean_seconds_for_one_hole_on_16_vCPUs,_with_the_last_two_starting_from_r²SCAN's_orbitals": {"the start in PBEsol": 316, "r²SCAN": 501, "LAK": 758, "HSE06": 3664}, "run_times": ["r²SCAN ground state, with core levels and field gradients, in VASP, 2 runs (174 to 175 atoms): 570 to 1,096 s each on 16 vCPUs (Intel Xeon).", "single points with a core hole in r²SCAN, then LAK, then HSE06, in VASP, 2 runs (175 atoms): 4,867 to 5,613 s each on 16 vCPUs (AMD EPYC).", "LAK ground state, with core levels and field gradients, in VASP (175 atoms): 1,150 s on 16 vCPUs (AMD EPYC).", "HSE06 ground state, with core levels and field gradients, in VASP (175 atoms): 3,490 s on 16 vCPUs (AMD EPYC)."]}